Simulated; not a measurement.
{"formula": "CuMnSeS", "space_group": "R3m", "property": "plasma frequency and Fermi velocity", "method": {"name": "r²SCAN", "program": "The DFT code and BoltzTraP2 26.3.1", "known_error": "In our tests on 28 metals, its plasma frequencies missed the measured ones by 13% in the median and were mostly too high, most of all in the magnets Fe and FeSn, at 1.7 and 2.6 times the measured."}, "notes": ["BoltzTraP2 interpolated the bands from 360 irreducible k-points. The sums over the Fermi surface are at 300 K, without spin–orbit coupling, averaged over magnetic domains. The plasma frequency is Drude's, unscreened. All electrons are taken to have one mean free path λ, which isn't calculated. Correlations that make electrons heavier are left out.", "These are the figures of the magnetic order that is given, and can change much with that order.", "The remaining notes are on the crystal's structure and ground state.", "Without a U, r²SCAN can turn an insulating sulfide or selenide with moments into a metal, as r²SCAN did GaV₄S₈ in our tests, though most such metals had no gap in HSE06 either.", "r²SCAN can give a metal moments that are too large, or that the real one lacks, and can choose the wrong order."], "caution": "The crystal's structure or ground state is in some doubt; see the notes after the results.", "structure": {"cell": {"a": 3.87, "c": 19.059}, "sites": [["Cu", "3a", 0, 0, 0], ["Mn", "3a", 0, 0, 0.4944], ["Se", "3a", 0, 0, 0.6248], ["S", "3a", 0, 0, 0.1199]], "relaxed_in": "r²SCAN", "starting_structure": "a calculated one from the Alexandria database"}, "values": {"plasma_frequency_eV": 2.73, "rms_fermi_velocity_1e5_m_per_s": 3.51, "resistivity_times_mean_free_path_1e-16_ohm_m2": 24.8, "lowest_plasma_frequency_eV": 2.25, "highest_plasma_frequency_eV": 2.94, "resistivity_times_mean_free_path_along_best_axis_1e-16_ohm_m2": 21.6, "resistivity_times_mean_free_path_along_worst_axis_1e-16_ohm_m2": 35.5}, "ground_state": {"method": "r²SCAN", "program": "dft", "energy_above_hull_meV_per_atom": 38, "magnetic_order": "antiferromagnetic"}, "notes_on_the_results": {"notes": ["The plasma frequency is 2.94 eV in the ab plane and 2.25 along c, with a root mean square of 2.73. On their own k-mesh, these sums have 0.47 states per eV and atom at the Fermi level.", "The resistivity times λ is 21.6 × 10⁻¹⁶ Ω m² in the ab plane and 35.5 along c, with a harmonic mean of 24.8.", "The remaining notes are on the crystal's structure and ground state.", "In its magnetic order, a distortion strains the crystal by up to 0.6% and shifts atoms by up to 0.01 Å, which is averaged out in the structure that is given."]}, "run_times": {"this_property": ["r²SCAN single point with band energies, 3 runs (8 atoms, 560 k-points, spin-polarised): from 24 s (bands at 126 k-points) to 48 s (bands at 320 k-points) on 16 vCPUs (AMD EPYC), summing to 1.8 min.", "BoltzTraP2, band interpolation and Boltzmann transport, 2 runs (8 atoms, 8 bands): 4 s (126 irreducible k-points) and 4 s (360 irreducible k-points) on 4 vCPUs (AMD EPYC).", "Together these used 29 vCPU-minutes."]}}